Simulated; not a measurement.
{"formula": "Ni2MnCl6", "space_group": "C2/m", "property": "electric field gradients and quadrupole couplings", "method": {"name": "r²SCAN+U+rVV10 (U = 2.4 eV on Ni and 1.7 eV on Mn)", "program": "our DFT code", "known_error": "In our tests on 74 crystals, none a known magnet or with a U, 83 quadrupole couplings lay typically 10% from the measured ones, but small ones can be far off, and in four salts with nearly degenerate d orbitals Fe's Mössbauer splittings were mostly 1.6 to 3 times too large."}, "notes": ["The gradients are for atoms at rest. Vzz is the tensor's principal value of largest size. A coupling is the size of eQVzz/h, for the isotope's tabulated quadrupole moment Q (Stone, IAEA, INDC(NDS)-0833, 2021). A site's number counts its element's sites in the structure's order.", "The gradient at Ni is less sure than the known error says. In our repeats of gradients over 0.3 × 10²¹ V/m² that passed our other checks, our DFT code's and VASP's sizes differed by over a quarter at 17 of 48 sites of Ni and 12 of 44 of Ir, against 4% of all others.", "The gradients are those of the magnetic state, whose order, uneven filling of the orbitals or slight distortion can give a site a gradient or an asymmetry that the structure's symmetry forbids. Where it makes a site's atoms differ, the largest is given. An NQR line leaves out the hyperfine field of that order, which would split it.", "The remaining notes are on the crystal's structure and ground state.", "In our tests on five chlorides and bromides, the gap in r²SCAN with a U was up to 1.5 eV too narrow.", "r²SCAN+U+rVV10 can choose the wrong magnetic order, or give one to a crystal that really has none."], "caution": "Some of these results are doubtful; see the notes after them.", "structure": {"cell": {"a": 13.111, "b": 3.532, "c": 8.443, "beta": 105.43}, "sites": [["Ni", "4i", 0.3318, 0, 0.6627], ["Mn", "2a", 0, 0, 0], ["Cl", "4i", 0.0382, 0, 0.3105], ["Cl", "4i", 0.2982, 0, 0.3691], ["Cl", "4i", 0.3591, 0, 0.9576]], "relaxed_in": "r²SCAN+U+rVV10 (U = 2.4 eV on Ni and 1.7 eV on Mn)", "starting_structure": "a calculated one from the Alexandria database"}, "values": {"sites": {"Ni": {"Vzz_1e21_V_per_m2": -0.4, "asymmetry": 0.39, "isotope": "61Ni", "quadrupole_coupling_size_MHz": 1.56, "highest_NQR_line_MHz": 0.802}, "Mn": {"Vzz_1e21_V_per_m2": 1.08, "asymmetry": 0.85, "isotope": "55Mn", "quadrupole_coupling_size_MHz": 8.66, "highest_NQR_line_MHz": 2.35}, "Cl1": {"Vzz_1e21_V_per_m2": -4.06, "asymmetry": 0.78, "Vzz_axis": "at 72° to its shortest bond (to Ni)", "isotope": "35Cl", "quadrupole_coupling_size_MHz": 8.01, "highest_NQR_line_MHz": 4.4}, "Cl2": {"Vzz_1e21_V_per_m2": -3.49, "asymmetry": 0.16, "Vzz_axis": "at 61° to its shortest bond (to Ni)", "isotope": "35Cl", "quadrupole_coupling_size_MHz": 6.89, "highest_NQR_line_MHz": 3.46}, "Cl3": {"Vzz_1e21_V_per_m2": 3.65, "asymmetry": 0.13, "Vzz_axis": "at 19° to its shortest bond (to Ni)", "isotope": "35Cl", "quadrupole_coupling_size_MHz": 7.21, "highest_NQR_line_MHz": 3.62}}}, "ground_state": {"method": "r²SCAN+U+rVV10", "program": "our DFT code", "energy_above_hull_meV_per_atom": 9, "magnetic_order": "antiferromagnetic"}, "notes_on_the_results": {"notes": ["By Löwdin's projections, Cl1's p orbital along the axis of Vzz holds 1.89 electrons, and the two across it 1.84 each on average; Cl2's p orbital along the axis of Vzz holds 1.88 electrons, and the two across it 1.83 each on average; Cl3's p orbital along the axis of Vzz holds 1.83 electrons, and the two across it 1.88 each on average. These counts move charge from anions to cations, so they compare only between sites with like neighbours, and to about 0.03 electron. In our tests an imbalance of under 0.2 electron followed the gradient poorly.", "Where the asymmetry is near 1, Vzz's sign and axis say little."]}, "run_times": {"this_property": ["Our DFT code, r²SCAN+U+rVV10 single point with electric field gradients (18 atoms, 135 k-points, spin-polarised): 17 s on 16 vCPUs (AMD EPYC).", "Our DFT code, r²SCAN+U+rVV10 single point (18 atoms, 135 k-points, spin-polarised): 53 s on 16 vCPUs (Intel Xeon).", "Together these used 19 vCPU-minutes."]}}